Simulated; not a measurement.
{"formula": "C36H20N10O10Pb2", "space_group": "P-1", "property": "refractive index and optical absorption", "method": {"name": "r²SCAN+rVV10 by independent particles, moved to HSE06's gap, without excitons, local fields, phonons or spin–orbit coupling", "program": "dft", "known_error": "In our tests on 54 crystals with direct gaps over 1.2 eV, it missed the refractive index measured below the gap by 3% on average, while Abbe numbers were about a quarter too high, and absorption near the edge was often only half the measured."}, "notes": ["Local fields would lower the index and the absorption most for light polarised perpendicular to its chains. If p, d or f levels of Pb form a band edge, spin–orbit coupling mixes them, which can brighten a weak or forbidden transition, though not one that parity forbids, and can shrink the spread between polarisations.", "The onsets share the error of HSE06's gap. In our tests on 150 semiconductors to which it gave 1 to 4 eV, HSE06 missed the measured gap by 0.3 eV on average, and was up to about 1 eV too narrow in ionic ones.", "Coordinates of k are in the reciprocal axes of the conventional cell.", "The remaining notes are on the crystal's structure and ground state.", "The gap in r²SCAN+rVV10 is typically 20 to 30% too narrow, by our tests."], "structure": {"cell": {"a": 8.071, "b": 9.256, "c": 10.881, "alpha": 98.04, "beta": 92.58, "gamma": 95.99}, "sites": [["Pb", "2i", 0.2262, 0.4214, 0.4277], ["C", "2i", 0.0095, 0.8418, 0.79], ["C", "2i", 0.0108, 0.1474, 0.8803], ["C", "2i", 0.0682, 0.8675, 0.4765], ["C", "2i", 0.0951, 0.1222, 0.5675], ["C", "2i", 0.1324, 0.6265, 0.7728], ["C", "2i", 0.1373, 0.9346, 0.1849], ["C", "2i", 0.1374, 0.0847, 0.231], ["C", "2i", 0.1399, 0.724, 0.4568], ["C", "2i", 0.144, 0.3605, 0.9848], ["C", "2i", 0.1502, 0.9199, 0.8597], ["C", "2i", 0.1522, 0.0753, 0.9031], ["C", "2i", 0.1626, -0.0097, 0.5433], ["C", "2i", 0.2719, 0.6942, 0.8472], ["C", "2i", 0.2844, 0.8699, 0.2016], ["C", "2i", 0.2837, 0.8425, 0.8885], ["C", "2i", 0.2847, 0.2884, 0.0066], ["C", "2i", 0.4106, 0.1019, 0.3077], ["C", "2i", 0.4221, 0.9545, 0.2628], ["O", "2i", 0.0367, 0.611, 0.416], ["O", "2i", 0.2906, 0.717, 0.4831], ["O", "2i", 0.3297, 0.5296, 0.2427], ["O", "2i", 0.4215, 0.3626, 0.7747], ["O", "2i", 0.4638, 0.5079, 0.6357], ["N", "2i", 0.0048, 0.6978, 0.7442], ["N", "2i", 0.0084, 0.2912, 0.9218], ["N", "2i", 0.2727, 0.1653, 0.2915], ["N", "2i", 0.29, 0.1479, 0.9668], ["N", "2i", 0.4838, 0.5553, 0.277], ["H", "2i", 0.1227, 0.5109, 0.7356], ["H", "2i", 0.1435, 0.476, 0.0212], ["H", "2i", 0.1668, 0.217, 0.6225], ["H", "2i", 0.289, 0.9796, 0.5755], ["H", "2i", 0.2876, 0.7546, 0.1676], ["H", "2i", 0.3684, 0.6282, 0.8703], ["H", "2i", 0.3921, 0.8996, 0.9438], ["H", "2i", 0.3938, 0.3491, 0.0582], ["H", "2i", 0.4629, 0.0937, 0.7246], ["H", "2i", 0.5154, 0.1714, 0.359]], "relaxed_in": "r²SCAN+rVV10", "starting_structure": "a measured one from the Crystallography Open Database"}, "values": {"refractive_index_at_long_wavelengths": 1.93, "electronic_permittivity": 3.72, "refractive_index_at_589_nm": 2.01, "refractive_index_at_589_nm_by_polarisation": {"at 22° from c": 1.63, "at 40° from b": 2.16, "at 54° from a": 2.18}, "birefringence_at_long_wavelengths": 0.472, "birefringence_at_589_nm": 0.545, "abbe_number": 16, "onset_of_direct_absorption_at_1_per_μm_eV": 3.72, "onset_above_band_gap_eV": 0.09, "onset_of_direct_absorption_at_10_per_μm_eV": 4.24, "direct_absorption_at_589_nm_per_μm": 0, "efficiency_of_an_ideal_solar_cell_0.5_μm_thick_by_direct_absorption_percent": 0.4}, "ground_state": {"method": "r²SCAN+rVV10", "program": "dft", "energy_above_hull_meV_per_atom": 303, "magnetic_order": "none"}, "notes_on_the_results": {"notes": ["Every transition is moved up by 0.95 eV, which makes the least direct gap 3.65 eV, as in HSE06. The band gap in HSE06 is 3.63 eV, and without phonons nothing is absorbed between the two.", "The transition across r²SCAN+rVV10's least direct gap, at the zone-boundary point k = (0, 0.5, −0.5), is weak: its Kane energy 2|p|²/m is 0.05 eV, as a mean over polarisations. The first transition at that point whose mean Kane energy is 1 eV or more lies 0.81 eV higher.", "Some polarisation reaches 1 per μm at 3.67 eV, and at 3.97 eV all of them do, a spread of 0.29 eV. The first polarisation lies at 49° from c and the last at 20° from c, 69° apart.", "Up to 11 eV, the mean ε₂, smoothed by 0.1 eV, has peaks of 7.8 at 4.6 eV, 2.8 at 6.3 eV and 3.5 at 7.6 eV."]}, "run_times": {"this_property": ["HSE06 single point with band energies (78 atoms, 12 k-points, bands at 7 k-points): 54 s on 32 vCPUs (AMD EPYC).", "r²SCAN+rVV10 single point with independent-particle optics (78 atoms, 24 k-points, 12-point k-mesh for the optics, 342 bands, k·p interpolation between the k-points): 80 s on 16 vCPUs (Intel Xeon).", "r²SCAN+rVV10 single point with independent-particle optics (78 atoms, 24 k-points, 1 k-point for the optics, 110 empty bands): 51 s on 16 vCPUs (AMD EPYC).", "Together these used 64 vCPU-minutes."]}}